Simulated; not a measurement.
{"series": "decomposition of an adsorbed fragment, as the reaction changes (crystal: InN; face: (10-10); cover of the other sites: none; site: two bonded surface atoms; other atom's group: H)", "what_changes": "the reaction", "about": "These values are gathered from the members' own records, and the series may have further members that aren't given here. A pair of members is compared in the methods that have both. The methods disagree on it if two put it in opposite orders, each by more than any stated margin, and it's otherwise too close to tell if one is within that margin. Signs are counted likewise. A percentage is null where the mean size is within the margin. Agreement between methods doesn't show that they're right.", "quantities": [{"quantity": "the barrier from the lowest earlier minimum on the surface to the saddle, in eV", "methods_and_checks": ["Plane-wave PAW DFT on slabs in the DFT code, with no zero-point terms. A learned potential proposed the structures, r²SCAN+rVV10 converged them, and any other method is a single point on those. This sort of step missed our check against measurements. Against a barrier that we estimated from the measured lifetime of SiH₃ on Si(001) and an assumed prefactor, with zero-point terms added and the lowest of our mechanisms, r²SCAN+rVV10 was 0.34 eV too low (36% of its size). On the same structures the error was 0.34 eV (37%) in HSE06-D3(BJ), 0.53 eV (56%) in rev-vdW-DF2, 0.40 eV (43%) in RPBE. RPBE has no dispersion term, so can put a state that dispersion binds, as it does a large adsorbed molecule, far too high. The methods' agreement is therefore also counted without it."], "members": [{"member": "CH₃* → CH₂* + H*, at two bonded surface atoms (In–CH₃ and N–H)", "note": "Its own record lists a doubt.", "r²SCAN+rVV10": 1.27, "HSE06-D3(BJ)": 1.4, "rev-vdW-DF2": 1.18, "RPBE": 1.32}, {"member": "NH₂* → NH* + H*, at two bonded surface atoms (In–NH₂ and N–H)", "note": "Its own record lists a doubt.", "r²SCAN+rVV10": 1.39, "HSE06-D3(BJ)": 1.44, "rev-vdW-DF2": 1.33, "RPBE": 1.44}, {"member": "OH* → O* + H*, at two bonded surface atoms (In–OH and N–H)", "note": "Its own record lists a doubt.", "r²SCAN+rVV10": 1.05, "HSE06-D3(BJ)": 1.08, "rev-vdW-DF2": 0.94, "RPBE": 1.0}], "agreement": {"margin": 0.03, "all methods but RPBE": {"on_each_member's_sign": {"agree": 3, "disagree": 0}, "on_each_pair's_order": {"agree": 3, "disagree": 0}}, "all methods": {"on_each_member's_sign": {"agree": 3, "disagree": 0}, "on_each_pair's_order": {"agree": 3, "disagree": 0}}, "HSE06-D3(BJ) against r²SCAN+rVV10": {"on_each_member's_sign": {"agree": 3, "disagree": 0}, "on_each_pair's_order": {"agree": 3, "disagree": 0}, "mean_difference": 0.07, "mean_absolute_difference_as_percent_of_the_mean_size": 5.7, "mean_absolute_difference_in_changes_between_members_as_percent_of_their_mean_size": 29.4}, "rev-vdW-DF2 against r²SCAN+rVV10": {"on_each_member's_sign": {"agree": 3, "disagree": 0}, "on_each_pair's_order": {"agree": 3, "disagree": 0}, "mean_difference": -0.0867, "mean_absolute_difference_as_percent_of_the_mean_size": 7.0, "mean_absolute_difference_in_changes_between_members_as_percent_of_their_mean_size": 14.7}, "RPBE against r²SCAN+rVV10": {"on_each_member's_sign": {"agree": 3, "disagree": 0}, "on_each_pair's_order": {"agree": 3, "disagree": 0}, "mean_difference": 0.0167, "mean_absolute_difference_as_percent_of_the_mean_size": 4.0, "mean_absolute_difference_in_changes_between_members_as_percent_of_their_mean_size": 29.4}}}, {"quantity": "the largest rise on the whole way from the reactants to the products, any desorption included, in eV", "methods_and_checks": ["Plane-wave PAW DFT on slabs in the DFT code, with no zero-point terms. A learned potential proposed the structures, r²SCAN+rVV10 converged them, and any other method is a single point on those. This sort of step missed our check against measurements. Against a barrier that we estimated from the measured lifetime of SiH₃ on Si(001) and an assumed prefactor, with zero-point terms added and the lowest of our mechanisms, r²SCAN+rVV10 was 0.34 eV too low (36% of its size). On the same structures the error was 0.34 eV (37%) in HSE06-D3(BJ), 0.53 eV (56%) in rev-vdW-DF2, 0.40 eV (43%) in RPBE. RPBE has no dispersion term, so can put a state that dispersion binds, as it does a large adsorbed molecule, far too high. The methods' agreement is therefore also counted without it."], "members": [{"member": "CH₃* → CH₂* + H*, at two bonded surface atoms (In–CH₃ and N–H)", "note": "Its own record lists a doubt.", "r²SCAN+rVV10": 1.27, "HSE06-D3(BJ)": 1.4, "rev-vdW-DF2": 1.18, "RPBE": 1.32}, {"member": "NH₂* → NH* + H*, at two bonded surface atoms (In–NH₂ and N–H)", "note": "Its own record lists a doubt.", "r²SCAN+rVV10": 1.39, "HSE06-D3(BJ)": 1.44, "rev-vdW-DF2": 1.33, "RPBE": 1.44}, {"member": "OH* → O* + H*, at two bonded surface atoms (In–OH and N–H)", "note": "Its own record lists a doubt.", "r²SCAN+rVV10": 1.05, "HSE06-D3(BJ)": 1.08, "rev-vdW-DF2": 0.94, "RPBE": 1.0}], "agreement": {"margin": 0.03, "all methods but RPBE": {"on_each_member's_sign": {"agree": 3, "disagree": 0}, "on_each_pair's_order": {"agree": 3, "disagree": 0}}, "all methods": {"on_each_member's_sign": {"agree": 3, "disagree": 0}, "on_each_pair's_order": {"agree": 3, "disagree": 0}}, "HSE06-D3(BJ) against r²SCAN+rVV10": {"on_each_member's_sign": {"agree": 3, "disagree": 0}, "on_each_pair's_order": {"agree": 3, "disagree": 0}, "mean_difference": 0.07, "mean_absolute_difference_as_percent_of_the_mean_size": 5.7, "mean_absolute_difference_in_changes_between_members_as_percent_of_their_mean_size": 29.4}, "rev-vdW-DF2 against r²SCAN+rVV10": {"on_each_member's_sign": {"agree": 3, "disagree": 0}, "on_each_pair's_order": {"agree": 3, "disagree": 0}, "mean_difference": -0.0867, "mean_absolute_difference_as_percent_of_the_mean_size": 7.0, "mean_absolute_difference_in_changes_between_members_as_percent_of_their_mean_size": 14.7}, "RPBE against r²SCAN+rVV10": {"on_each_member's_sign": {"agree": 3, "disagree": 0}, "on_each_pair's_order": {"agree": 3, "disagree": 0}, "mean_difference": 0.0167, "mean_absolute_difference_as_percent_of_the_mean_size": 4.0, "mean_absolute_difference_in_changes_between_members_as_percent_of_their_mean_size": 29.4}}}, {"quantity": "the reaction energy, in eV", "methods_and_checks": ["Plane-wave PAW DFT on slabs in the DFT code, with no zero-point terms. A learned potential proposed the structures, r²SCAN+rVV10 converged them, and any other method is a single point on those. This sort of step missed our check against measurements. Against a barrier that we estimated from the measured lifetime of SiH₃ on Si(001) and an assumed prefactor, with zero-point terms added and the lowest of our mechanisms, r²SCAN+rVV10 was 0.34 eV too low (36% of its size). On the same structures the error was 0.34 eV (37%) in HSE06-D3(BJ), 0.53 eV (56%) in rev-vdW-DF2, 0.40 eV (43%) in RPBE. RPBE has no dispersion term, so can put a state that dispersion binds, as it does a large adsorbed molecule, far too high. The methods' agreement is therefore also counted without it."], "members": [{"member": "CH₃* → CH₂* + H*, at two bonded surface atoms (In–CH₃ and N–H)", "note": "Its own record lists a doubt.", "r²SCAN+rVV10": -0.75, "HSE06-D3(BJ)": -0.66, "rev-vdW-DF2": -0.98, "RPBE": -0.74}, {"member": "NH₂* → NH* + H*, at two bonded surface atoms (In–NH₂ and N–H)", "note": "Its own record lists a doubt.", "r²SCAN+rVV10": 0.18, "HSE06-D3(BJ)": 0.19, "rev-vdW-DF2": 0.16, "RPBE": 0.16}, {"member": "OH* → O* + H*, at two bonded surface atoms (In–OH and N–H)", "note": "Its own record lists a doubt.", "r²SCAN+rVV10": -0.08, "HSE06-D3(BJ)": -0.05, "rev-vdW-DF2": -0.12, "RPBE": -0.13}], "agreement": {"margin": 0.03, "all methods but RPBE": {"on_each_member's_sign": {"agree": 3, "disagree": 0}, "on_each_pair's_order": {"agree": 3, "disagree": 0}}, "all methods": {"on_each_member's_sign": {"agree": 3, "disagree": 0}, "on_each_pair's_order": {"agree": 3, "disagree": 0}}, "HSE06-D3(BJ) against r²SCAN+rVV10": {"on_each_member's_sign": {"agree": 3, "disagree": 0}, "on_each_pair's_order": {"agree": 3, "disagree": 0}, "mean_difference": 0.0433, "mean_absolute_difference_as_percent_of_the_mean_size": 12.9, "mean_absolute_difference_in_changes_between_members_as_percent_of_their_mean_size": 8.6}, "rev-vdW-DF2 against r²SCAN+rVV10": {"on_each_member's_sign": {"agree": 3, "disagree": 0}, "on_each_pair's_order": {"agree": 3, "disagree": 0}, "mean_difference": -0.0967, "mean_absolute_difference_as_percent_of_the_mean_size": 28.7, "mean_absolute_difference_in_changes_between_members_as_percent_of_their_mean_size": 22.6}, "RPBE against r²SCAN+rVV10": {"on_each_member's_sign": {"agree": 3, "disagree": 0}, "on_each_pair's_order": {"agree": 3, "disagree": 0}, "mean_difference": -0.02, "mean_absolute_difference_as_percent_of_the_mean_size": 7.9, "mean_absolute_difference_in_changes_between_members_as_percent_of_their_mean_size": 6.5}}}]}